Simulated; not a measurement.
{"formula": "YPdP", "space_group": "P6_3/mmc", "property": "electric field gradients and quadrupole couplings", "method": {"name": "r²SCAN", "program": "dft", "known_error": "In our tests on 74 crystals, 83 quadrupole couplings of various elements lay typically 10% from the measured ones, and within 25% four times in five, though small ones can be far off."}, "notes": ["The gradients are for atoms at rest. Vzz is the tensor's principal value of largest size. A site's number counts its element's sites in the structure's order."], "caution": "Some of these results are doubtful; see the notes after them.", "values": {"sites": {"Y1": {"Vzz_1e21_V_per_m2": 0.43, "asymmetry": 0.0}, "Y2": {"Vzz_1e21_V_per_m2": 0.18, "asymmetry": 0.0}, "Pd": {"Vzz_1e21_V_per_m2": null}, "P": {"Vzz_1e21_V_per_m2": -2.79, "asymmetry": 0.0, "Vzz_axis": "along c"}}}, "structure": {"cell": {"a": 4.147, "c": 15.138}, "sites": [["Y", "2a", 0, 0, 0], ["Y", "2b", 0, 0, 0.25], ["Pd", "4f", "1/3", "2/3", 0.131], ["P", "4f", "1/3", "2/3", 0.6196]], "relaxed_in": "r²SCAN", "starting_structure": "a calculated one from the Alexandria database"}, "ground_state": {"method": "r²SCAN", "program": "dft", "energy_above_hull_meV_per_atom": 0, "magnetic_order": "none"}, "notes_on_the_results": {"notes": ["In 10²¹ V/m², Vzz comes out as +16.8 (asymmetry 0.00) at Pd. That isn't given as a value, since it's what is left of large parts that cancel, on which our codes have disagreed.", "By Löwdin's projections, P's p orbital along the axis of Vzz holds 1.42 electrons, and the two across it 1.30 each on average. These counts move charge from anions to cations, so they compare only between sites with like neighbours, and to about 0.03 electron. In our tests an imbalance of under 0.2 electron followed the gradient poorly.", "At Y1 and Y2, a coarser mesh of k-points may change the gradient by up to a quarter, or by 0.04 × 10²¹ V/m² where it is small."]}, "run_times": {"this_property": ["r²SCAN single point with electric field gradients (12 atoms, 1,125 k-points): 10 s on 16 vCPUs (Intel Xeon).", "r²SCAN single point with electric field gradients (12 atoms, 576 k-points): 20 s on 4 vCPUs (Intel Xeon).", "r²SCAN single point (12 atoms, 576 k-points): 46 s on 4 vCPUs (Intel Xeon).", "Together these used 7.1 vCPU-minutes."]}}